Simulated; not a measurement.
{"formula": "Sb2S3", "space_group": "P2_1/c", "property": "spin–orbit splittings at the band edges", "method": {"name": "r²SCAN with spin–orbit coupling", "program": "dft", "known_error": "In our tests on 11 semiconductors with no atom heavier than tellurium, r²SCAN's split-off energies were typically 5% under the measured ones (in Carrier and Wei, arXiv:cond-mat/0403409), while its gaps are usually too narrow, and its spin splittings have had only one test against measurement (Sakano et al., arXiv:1205.3005)."}, "notes": ["The bands, and so the gap, were made self-consistent with spin–orbit coupling, with no atom moved.", "The crystal has an inversion, which with time reversal keeps every level twofold, so no band's spins are split.", "Coordinates of k are in the reciprocal axes of the conventional cell.", "The remaining notes are on the crystal's structure and ground state.", "The gap in r²SCAN+rVV10 is typically 20 to 30% too narrow, by our tests."], "caution": "The crystal's structure or ground state is in some doubt; see the notes after the results.", "structure": {"cell": {"a": 4.248, "b": 9.823, "c": 13.172, "beta": 108.32}, "sites": [["Sb", "4e", 0.1125, 0.1781, 0.4885], ["Sb", "4e", 0.3911, 0.1751, 0.7625], ["S", "4e", 0.0843, 0.6071, 0.6017], ["S", "4e", 0.3576, 0.1018, 0.348], ["S", "4e", 0.4101, 0.7072, 0.3767]], "relaxed_in": "r²SCAN+rVV10", "starting_structure": "a calculated one from the Open Quantum Materials Database"}, "values": {"r²SCAN_gap_without_the_coupling_eV": 1.79, "r²SCAN_gap_with_the_coupling_eV": 1.76, "valence_top_at": "near k = (0.29, 0, −0.21)", "conduction_bottom_at": "Γ", "valence_spin_splitting_meV": 0, "valence_spin_splitting_coefficient_α_eV_Å": 0, "conduction_spin_splitting_meV": 0, "conduction_spin_splitting_coefficient_α_eV_Å": 0}, "measured": ["Measured on Sb2S3 (orthorhombic, Pnma): band gap 1.7 eV (300 K).", "Measured on Sb2S3 (Pnma): band gap 1.7 eV (0 K).", "Measured on Sb2S3 (orthorhombic, Pnma): band gap 1.72 eV (298 K, direct)."], "ground_state": {"method": "r²SCAN+rVV10", "program": "dft", "energy_above_hull_meV_per_atom": 34, "magnetic_order": "none"}, "notes_on_the_results": {"notes": ["Without the coupling, neither edge is a threefold level that lies clear of the other bands, so no split-off energy is given.", "The remaining notes are on the crystal's structure and ground state.", "The crystal lies 34 meV per atom above another structure of this formula, one from the Materials Project in space group Pnma, whose strongest bonds, judged by their lengths, form chains."]}, "run_times": {"this_property": ["r²SCAN single point (20 atoms, 20 k-points): 14 s on 4 vCPUs (AMD EPYC).", "r²SCAN single point (20 atoms, 84 k-points): 14 s on 16 vCPUs (AMD EPYC).", "r²SCAN single point with band energies, 3 runs (20 atoms, 20 k-points): from 7 s (bands at 17 k-points) to 15 s (bands at 71 k-points) on 16 vCPUs (AMD EPYC), summing to 30 s.", "r²SCAN+SOC single point with band energies (20 atoms, 20 k-points, with a search for the band edges over many further k-points): 18 s on 16 vCPUs (AMD EPYC).", "Together these used 17 vCPU-minutes."]}}